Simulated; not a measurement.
{"formula": "BaMn2As2", "space_group": "I4/mmm", "property": "relaxed structure and ground state", "method": {"name": "PBE+D3", "program": "dft", "in_general": "The crystal is relaxed with density functional theory in a plane-wave PAW code, using PBE+D3, with spin. That is PBE, a GGA functional, with the D3(BJ) correction for dispersion forces. DFT starts from a learned potential's guess (PET-MAD or PET-OMat) where that lies near the starting structure, and from the starting structure too where the guess goes far. A few collinear magnetic orders are tried wherever a moment survives, and the relaxation keeps the starting symmetry unless such an order lowers it. All this is at 0 K, for perfectly ordered crystals, without zero-point energy, spin–orbit coupling or a Hubbard U."}, "structure": {"cell": {"a": 4.035, "c": 13.089}, "sites": [["Ba", "2a", 0, 0, 0], ["Mn", "4d", 0, 0.5, 0.25], ["As", "4e", 0, 0, 0.3592]], "relaxed_in": "PBE+D3", "starting_structure": "a calculated one from the Materials Project", "before_relaxation": {"space_group": "I4/mmm", "cell": {"a": 4.264, "c": 13.381}, "sites": [["Ba", "2a", 0, 0, 0], ["Mn", "4d", 0, 0.5, 0.25], ["As", "4e", 0, 0, 0.3619]]}}, "values": {"volume_Å3_per_atom": 21.31, "density_g_per_cm3": 6.19, "formation_energy_eV_per_atom": -0.673, "band_gap_eV": 0.0, "magnetic_order": "antiferromagnetic", "net_spin_moment_μB_per_formula_unit": 0.0, "largest_atomic_spin_moment_μB": 3.23}, "notes_on_the_results": {"notes": ["Relaxed BaMn₂As₂: space group I4/mmm, 5 atoms in the primitive cell, 21.31 Å³ per atom, 6.19 g/cm³", "Neighbours: Ba has 8 As at 3.40 Å [BaAs₈ cube]. Mn has 4 As at 2.47 Å and 4 Mn at 2.85 Å [MnAs₄ tetrahedron]. As has 4 Mn at 2.47 Å and 4 Ba at 3.40 Å. The shortest Ba–Mn distance is 3.84 Å.", "DFT ends in this structure both from the starting structure and from a learned potential's guess.", "Formation energy: −0.673 eV per atom, from bcc Ba (space group Im-3m), antiferromagnetic γ-Mn (space group I4/mmm, not its usual form) and grey As (space group R-3m).", "Magnetism: antiferromagnetic, with no net moment. Spins are opposed in all of the Mn–Mn pairs at 2.85 Å and in none at 4.03 Å. The spins form alternating (101) layers, 1.9 Å apart. The moments within atomic spheres, whose radii are about 0.4 of each atom's shortest bond and so grow with it, are Mn ±3.23 μB.", "This is the lowest state found from 22 collinear starts. On one structure close to the final one, rougher runs with fewer k-points give the states these energies in meV per Mn, by the share of Mn–Mn pairs that are opposed: this order (all at 2.85 Å and all at 6.54 Å), −303; all at 2.85 Å and none at 6.54 Å, −274; half at 2.85 Å and none at 6.54 Å, −125; half at 2.85 Å and half at 6.54 Å, −125; parallel (2.2 μB on Mn), 0. With each relaxed and with the full k-points, this state lies 177 meV per Mn below parallel spins. The list leaves out further states, from +7.8 up.", "Band gap (PBE+D3): none, or under 0.05 eV, as the valence and conduction bands touch or nearly do. They are at most 0.01 eV apart, and the search goes no further. The density of states at the Fermi level, averaged over about 0.1 eV, is 0.05 per eV per atom."]}, "run_times": {"this_calculation": ["PBE+D3 single point, 28 runs: from 5 s (5 atoms, 400 k-points, light settings) to 26 s (5 atoms, 1,024 k-points, spin-polarised) on 4 vCPUs, summing to 4.9 min.", "PBE+D3 single point, 3 runs (spin-polarised): from 7 s (10 atoms, 288 k-points, light settings) to 20 s (20 atoms, 128 k-points, light settings) on 16 vCPUs, summing to 40 s.", "PBE+D3 relaxation, 5 runs (5 atoms, spin-polarised): from 7 s (147 k-points, 2 steps) to 21 s (400 k-points, 6 steps) on 4 vCPUs (AMD EPYC), summing to 75 s.", "PBE+D3 relaxation (20 atoms, 98 k-points, spin-polarised, 6 steps): 31 s on 16 vCPUs (AMD EPYC).", "PBE+D3 single point with band energies, 2 runs (5 atoms, 1,024 k-points, spin-polarised): 21 s (bands at 9 k-points) and 40 s (bands at 185 k-points) on 4 vCPUs (AMD EPYC).", "PBE+D3 single point with band energies (5 atoms, 1,024 k-points, bands at 626 k-points, spin-polarised): 32 s on 16 vCPUs (AMD EPYC).", "s-dftd3, D3 dispersion energies at several volumes (5 atoms): 1 s on 4 vCPUs (AMD EPYC).", "Together these used 56 vCPU-minutes."]}}